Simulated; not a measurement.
{"series": "Ge on In in In₂O₃", "what_changes": "the dopant's concentration, and with it the shape of its ordered array", "about": "These values are gathered from the members' own records, and the series may have further members that aren't given here. A pair of members is compared in the methods that have both. The methods disagree on it if two put it in opposite orders, each by more than any stated margin, and it's otherwise too close to tell if one is within that margin. Signs are counted likewise. A percentage is null where the mean size is within the margin. Agreement between methods doesn't show that they're right.", "quantities": [{"quantity": "free electrons for each dopant, with holes negative", "methods_and_checks": ["Plane-wave PAW calculations in VASP 6.6.1 (our patched build) of ordered supercells with the undoped lattice, on r²SCAN's structures (with rVV10 in a layered host), with no spin–orbit coupling. Our own script unfolds their bands onto the host's."], "members": [{"member": "1.56% of the In sites (4.8×10²⁰ cm⁻³)", "note": "It takes the site In 8b, beside 6 O. Another site or form lies close, and the other methods might prefer it.", "r²SCAN": 1.0, "TASK": 1.0, "LAK": 1.0}, {"member": "3.12% of the In sites (9.5×10²⁰ cm⁻³)", "note": "It takes the site In 8b, beside 6 O. Another site or form lies close, and the other methods might prefer it.", "HSE06": 1.0, "r²SCAN": 1.0, "TASK": 1.0, "LAK": 1.0}, {"member": "6.25% of the In sites (1.9×10²¹ cm⁻³)", "note": "It takes the site In 8b, beside 6 O. Another site or form lies close, and the other methods might prefer it.", "HSE06": 1.0, "r²SCAN": 1.0, "TASK": 1.0, "LAK": 1.0}], "agreement": {"margin": 0.15, "all methods": {"on_each_member's_sign": {"agree": 3, "disagree": 0}, "on_each_pair's_order": {"agree": 0, "disagree": 0, "too_close_to_tell": 3}}, "TASK against r²SCAN": {"on_each_member's_sign": {"agree": 3, "disagree": 0}, "on_each_pair's_order": {"agree": 0, "disagree": 0, "too_close_to_tell": 3}, "mean_difference": 0.0, "mean_absolute_difference_as_percent_of_the_mean_size": 0.0, "mean_absolute_difference_in_changes_between_members_as_percent_of_their_mean_size": null}, "LAK against r²SCAN": {"on_each_member's_sign": {"agree": 3, "disagree": 0}, "on_each_pair's_order": {"agree": 0, "disagree": 0, "too_close_to_tell": 3}, "mean_difference": 0.0, "mean_absolute_difference_as_percent_of_the_mean_size": 0.0, "mean_absolute_difference_in_changes_between_members_as_percent_of_their_mean_size": null}, "HSE06 against r²SCAN": {"on_each_member's_sign": {"agree": 2, "disagree": 0}, "on_each_pair's_order": {"agree": 0, "disagree": 0, "too_close_to_tell": 1}, "mean_difference": 0.0, "mean_absolute_difference_as_percent_of_the_mean_size": 0.0, "mean_absolute_difference_in_changes_between_members_as_percent_of_their_mean_size": null}}}, {"quantity": "the change in the gap between the host's band edges, at the undoped lattice, in eV", "methods_and_checks": ["Plane-wave PAW calculations in VASP 6.6.1 (our patched build) of ordered supercells with the undoped lattice, on r²SCAN's structures (with rVV10 in a layered host), with no spin–orbit coupling. Our own script unfolds their bands onto the host's. None of these functionals has the carriers' dynamical screening, which narrows a real doped crystal's gap, and only the hybrid has part of their exchange. The gap's narrowing by carriers missed our check: for Si in β-Ga₂O₃ and Zn in GaAs, HSE06 gave only about 12% of that inferred from measurements, and the meta-GGAs about 5%. For 11 isovalent dopants in tetrahedral hosts and In₂O₃, HSE06's change of gap, with the lattice free, always had the measured sign, and a median error of 0.02 eV, or 18% (15 to 34% in the meta-GGAs). It missed our check on the differences between one host's dopants. The array's shape matters. For 147 dopants in two shapes of cell, scaled to one concentration, r²SCAN's change of gap differed by a median of 0.012 eV (28% of it), and for one in ten by over 0.04 eV, or more than its own size. The edges are the host's own, at 0.19 of the way from Γ to H and at Γ, and each is the mean of any states that the dopant splits, at one k-point of the cell. Its own states, a split-off one or another valley may lie further into the gap."], "members": [{"member": "1.56% of the In sites (4.8×10²⁰ cm⁻³)", "note": "It takes the site In 8b, beside 6 O. Another site or form lies close, and the other methods might prefer it.", "r²SCAN": -0.053, "TASK": -0.074, "LAK": -0.052}, {"member": "3.12% of the In sites (9.5×10²⁰ cm⁻³)", "note": "It takes the site In 8b, beside 6 O. Another site or form lies close, and the other methods might prefer it.", "HSE06": -0.188, "r²SCAN": -0.1, "TASK": -0.141, "LAK": -0.096}, {"member": "6.25% of the In sites (1.9×10²¹ cm⁻³)", "note": "It takes the site In 8b, beside 6 O. Another site or form lies close, and the other methods might prefer it.", "HSE06": -0.318, "r²SCAN": -0.156, "TASK": -0.224, "LAK": -0.146}], "agreement": {"margin": 0.01, "all methods": {"on_each_member's_sign": {"agree": 3, "disagree": 0}, "on_each_pair's_order": {"agree": 3, "disagree": 0}}, "TASK against r²SCAN": {"on_each_member's_sign": {"agree": 3, "disagree": 0}, "on_each_pair's_order": {"agree": 3, "disagree": 0}, "mean_difference": -0.0433, "mean_absolute_difference_as_percent_of_the_mean_size": 42.1, "mean_absolute_difference_in_changes_between_members_as_percent_of_their_mean_size": 45.6}, "LAK against r²SCAN": {"on_each_member's_sign": {"agree": 3, "disagree": 0}, "on_each_pair's_order": {"agree": 3, "disagree": 0}, "mean_difference": 0.005, "mean_absolute_difference_as_percent_of_the_mean_size": 4.9, "mean_absolute_difference_in_changes_between_members_as_percent_of_their_mean_size": 8.7}, "HSE06 against r²SCAN": {"on_each_member's_sign": {"agree": 2, "disagree": 0}, "on_each_pair's_order": {"agree": 1, "disagree": 0}, "mean_difference": -0.125, "mean_absolute_difference_as_percent_of_the_mean_size": 97.7, "mean_absolute_difference_in_changes_between_members_as_percent_of_their_mean_size": 132.1}}}, {"quantity": "the change in the gap once the lattice is free, in eV", "methods_and_checks": ["Plane-wave PAW calculations in VASP 6.6.1 (our patched build) of ordered supercells with the undoped lattice, on r²SCAN's structures (with rVV10 in a layered host), with no spin–orbit coupling. Our own script unfolds their bands onto the host's. None of these functionals has the carriers' dynamical screening, which narrows a real doped crystal's gap, and only the hybrid has part of their exchange. The gap's narrowing by carriers missed our check: for Si in β-Ga₂O₃ and Zn in GaAs, HSE06 gave only about 12% of that inferred from measurements, and the meta-GGAs about 5%. For 11 isovalent dopants in tetrahedral hosts and In₂O₃, HSE06's change of gap, with the lattice free, always had the measured sign, and a median error of 0.02 eV, or 18% (15 to 34% in the meta-GGAs). It missed our check on the differences between one host's dopants. The array's shape matters. For 147 dopants in two shapes of cell, scaled to one concentration, r²SCAN's change of gap differed by a median of 0.012 eV (28% of it), and for one in ten by over 0.04 eV, or more than its own size. The edges are the host's own, at 0.19 of the way from Γ to H and at Γ, and each is the mean of any states that the dopant splits, at one k-point of the cell. Its own states, a split-off one or another valley may lie further into the gap. To that is added the undoped host's change of gap, in r²SCAN, under the strain that would free the doped cell."], "members": [{"member": "1.56% of the In sites (4.8×10²⁰ cm⁻³)", "note": "It takes the site In 8b, beside 6 O. Another site or form lies close, and the other methods might prefer it.", "r²SCAN": -0.038, "TASK": -0.06, "LAK": -0.037}, {"member": "3.12% of the In sites (9.5×10²⁰ cm⁻³)", "note": "It takes the site In 8b, beside 6 O. Another site or form lies close, and the other methods might prefer it.", "HSE06": -0.158, "r²SCAN": -0.071, "TASK": -0.111, "LAK": -0.066}, {"member": "6.25% of the In sites (1.9×10²¹ cm⁻³)", "note": "It takes the site In 8b, beside 6 O. Another site or form lies close, and the other methods might prefer it.", "HSE06": -0.258, "r²SCAN": -0.096, "TASK": -0.164, "LAK": -0.086}], "agreement": {"margin": 0.01, "all methods": {"on_each_member's_sign": {"agree": 3, "disagree": 0}, "on_each_pair's_order": {"agree": 3, "disagree": 0}}, "TASK against r²SCAN": {"on_each_member's_sign": {"agree": 3, "disagree": 0}, "on_each_pair's_order": {"agree": 3, "disagree": 0}, "mean_difference": -0.0433, "mean_absolute_difference_as_percent_of_the_mean_size": 63.4, "mean_absolute_difference_in_changes_between_members_as_percent_of_their_mean_size": 79.3}, "LAK against r²SCAN": {"on_each_member's_sign": {"agree": 3, "disagree": 0}, "on_each_pair's_order": {"agree": 3, "disagree": 0}, "mean_difference": 0.00533, "mean_absolute_difference_as_percent_of_the_mean_size": 7.8, "mean_absolute_difference_in_changes_between_members_as_percent_of_their_mean_size": 15.5}, "HSE06 against r²SCAN": {"on_each_member's_sign": {"agree": 2, "disagree": 0}, "on_each_pair's_order": {"agree": 1, "disagree": 0}, "mean_difference": -0.124, "mean_absolute_difference_as_percent_of_the_mean_size": 149.1, "mean_absolute_difference_in_changes_between_members_as_percent_of_their_mean_size": 300.0}}}, {"quantity": "the Fermi level's depth into the conduction band, in eV", "methods_and_checks": ["Plane-wave PAW calculations in VASP 6.6.1 (our patched build) of ordered supercells with the undoped lattice, on r²SCAN's structures (with rVV10 in a layered host), with no spin–orbit coupling. Our own script unfolds their bands onto the host's. The rise of the absorption edge, or of the Fermi level over the valence edge, missed our check: for 10 donors in oxides and GaN, HSE06's was always above the measured one, by a median of 0.24 eV, or 82%, and the meta-GGAs' by 0.23 to 0.29 eV. It had the right order in 39 of the 41 pairs of one lab's samples that differ by over 0.05 eV. Between two shapes of cell, for 120 donors and acceptors in r²SCAN, the dopant's effect on the Fermi level differed by a median of 0.006 eV (2% of its depth), and for one in ten by over 0.04 eV (9%). Its effect on the mass differed by under 4% of the mass for nine in ten."], "members": [{"member": "1.56% of the In sites (4.8×10²⁰ cm⁻³)", "note": "It takes the site In 8b, beside 6 O. Another site or form lies close, and the other methods might prefer it.", "r²SCAN": 0.847, "TASK": 0.759, "LAK": 0.814}, {"member": "3.12% of the In sites (9.5×10²⁰ cm⁻³)", "note": "It takes the site In 8b, beside 6 O. Another site or form lies close, and the other methods might prefer it.", "HSE06": 1.222, "r²SCAN": 1.207, "TASK": 1.109, "LAK": 1.169}, {"member": "6.25% of the In sites (1.9×10²¹ cm⁻³)", "note": "It takes the site In 8b, beside 6 O. Another site or form lies close, and the other methods might prefer it.", "HSE06": 1.786, "r²SCAN": 1.714, "TASK": 1.618, "LAK": 1.673}], "agreement": {"margin": 0.03, "all methods": {"on_each_member's_sign": {"agree": 3, "disagree": 0}, "on_each_pair's_order": {"agree": 3, "disagree": 0}}, "TASK against r²SCAN": {"on_each_member's_sign": {"agree": 3, "disagree": 0}, "on_each_pair's_order": {"agree": 3, "disagree": 0}, "mean_difference": -0.094, "mean_absolute_difference_as_percent_of_the_mean_size": 7.5, "mean_absolute_difference_in_changes_between_members_as_percent_of_their_mean_size": 1.2}, "LAK against r²SCAN": {"on_each_member's_sign": {"agree": 3, "disagree": 0}, "on_each_pair's_order": {"agree": 3, "disagree": 0}, "mean_difference": -0.0373, "mean_absolute_difference_as_percent_of_the_mean_size": 3.0, "mean_absolute_difference_in_changes_between_members_as_percent_of_their_mean_size": 0.9}, "HSE06 against r²SCAN": {"on_each_member's_sign": {"agree": 2, "disagree": 0}, "on_each_pair's_order": {"agree": 1, "disagree": 0}, "mean_difference": 0.0435, "mean_absolute_difference_as_percent_of_the_mean_size": 3.0, "mean_absolute_difference_in_changes_between_members_as_percent_of_their_mean_size": 11.2}}}, {"quantity": "the electrons' optical mass, in free electron masses", "methods_and_checks": ["Plane-wave PAW calculations in VASP 6.6.1 (our patched build) of ordered supercells with the undoped lattice, on r²SCAN's structures (with rVV10 in a layered host), with no spin–orbit coupling. Our own script unfolds their bands onto the host's. The masses missed our check against measured plasma energies: for 10 pairs of host and dopant, HSE06's median error was 32%, and the meta-GGAs' 19 to 34%. In HSE06, Mo in In₂O₃ got no mass, and counts as a miss. P in Ge was within 1%, Sn in In₂O₃ about 10% too light, C in GaAs 45% too heavy, and Nb in SrTiO₃ 65% too light. Two labs' masses for Al in ZnO themselves differ by a factor of 1.8. Between two shapes of cell, for 120 donors and acceptors in r²SCAN, the dopant's effect on the Fermi level differed by a median of 0.006 eV (2% of its depth), and for one in ten by over 0.04 eV (9%). Its effect on the mass differed by under 4% of the mass for nine in ten."], "members": [{"member": "1.56% of the In sites (4.8×10²⁰ cm⁻³)", "note": "It takes the site In 8b, beside 6 O. Another site or form lies close, and the other methods might prefer it.", "r²SCAN": 0.329, "TASK": 0.345, "LAK": 0.334}, {"member": "3.12% of the In sites (9.5×10²⁰ cm⁻³)", "note": "It takes the site In 8b, beside 6 O. Another site or form lies close, and the other methods might prefer it.", "HSE06": 0.37, "r²SCAN": 0.391, "TASK": 0.397, "LAK": 0.394}, {"member": "6.25% of the In sites (1.9×10²¹ cm⁻³)", "note": "It takes the site In 8b, beside 6 O. Another site or form lies close, and the other methods might prefer it.", "HSE06": 0.429, "r²SCAN": 0.464, "TASK": 0.46, "LAK": 0.463}], "agreement": {"margin": 0.03, "all methods": {"on_each_member's_sign": {"agree": 3, "disagree": 0}, "on_each_pair's_order": {"agree": 3, "disagree": 0}}, "TASK against r²SCAN": {"on_each_member's_sign": {"agree": 3, "disagree": 0}, "on_each_pair's_order": {"agree": 3, "disagree": 0}, "mean_difference": 0.006, "mean_absolute_difference_as_percent_of_the_mean_size": 2.2, "mean_absolute_difference_in_changes_between_members_as_percent_of_their_mean_size": 14.8}, "LAK against r²SCAN": {"on_each_member's_sign": {"agree": 3, "disagree": 0}, "on_each_pair's_order": {"agree": 3, "disagree": 0}, "mean_difference": 0.00233, "mean_absolute_difference_as_percent_of_the_mean_size": 0.8, "mean_absolute_difference_in_changes_between_members_as_percent_of_their_mean_size": 4.4}, "HSE06 against r²SCAN": {"on_each_member's_sign": {"agree": 2, "disagree": 0}, "on_each_pair's_order": {"agree": 1, "disagree": 0}, "mean_difference": -0.028, "mean_absolute_difference_as_percent_of_the_mean_size": 6.5, "mean_absolute_difference_in_changes_between_members_as_percent_of_their_mean_size": 19.2}}}, {"quantity": "the electrons' optical mass over that of the undoped host's rigid bands with as many, less one, in %", "methods_and_checks": ["Plane-wave PAW calculations in VASP 6.6.1 (our patched build) of ordered supercells with the undoped lattice, on r²SCAN's structures (with rVV10 in a layered host), with no spin–orbit coupling. Our own script unfolds their bands onto the host's. Between two shapes of cell, for 120 donors and acceptors in r²SCAN, the dopant's effect on the Fermi level differed by a median of 0.006 eV (2% of its depth), and for one in ten by over 0.04 eV (9%). Its effect on the mass differed by under 4% of the mass for nine in ten."], "members": [{"member": "1.56% of the In sites (4.8×10²⁰ cm⁻³)", "note": "It takes the site In 8b, beside 6 O. Another site or form lies close, and the other methods might prefer it.", "r²SCAN": 0.0, "TASK": 0.0, "LAK": 0.0}, {"member": "3.12% of the In sites (9.5×10²⁰ cm⁻³)", "note": "It takes the site In 8b, beside 6 O. Another site or form lies close, and the other methods might prefer it.", "HSE06": -1.0, "r²SCAN": 1.0, "TASK": 0.0, "LAK": 1.0}, {"member": "6.25% of the In sites (1.9×10²¹ cm⁻³)", "note": "It takes the site In 8b, beside 6 O. Another site or form lies close, and the other methods might prefer it.", "HSE06": -2.0, "r²SCAN": 0.0, "TASK": 0.0, "LAK": 0.0}], "agreement": {"margin": 8.0, "all methods": {"on_each_member's_sign": {"agree": 0, "disagree": 0, "too_close_to_tell": 3}, "on_each_pair's_order": {"agree": 0, "disagree": 0, "too_close_to_tell": 3}}, "TASK against r²SCAN": {"on_each_member's_sign": {"agree": 0, "disagree": 0, "too_close_to_tell": 3}, "on_each_pair's_order": {"agree": 0, "disagree": 0, "too_close_to_tell": 3}, "mean_difference": -0.333, "mean_absolute_difference_as_percent_of_the_mean_size": null, "mean_absolute_difference_in_changes_between_members_as_percent_of_their_mean_size": null}, "LAK against r²SCAN": {"on_each_member's_sign": {"agree": 0, "disagree": 0, "too_close_to_tell": 3}, "on_each_pair's_order": {"agree": 0, "disagree": 0, "too_close_to_tell": 3}, "mean_difference": 0.0, "mean_absolute_difference_as_percent_of_the_mean_size": null, "mean_absolute_difference_in_changes_between_members_as_percent_of_their_mean_size": null}, "HSE06 against r²SCAN": {"on_each_member's_sign": {"agree": 0, "disagree": 0, "too_close_to_tell": 2}, "on_each_pair's_order": {"agree": 0, "disagree": 0, "too_close_to_tell": 1}, "mean_difference": -2.0, "mean_absolute_difference_as_percent_of_the_mean_size": null, "mean_absolute_difference_in_changes_between_members_as_percent_of_their_mean_size": null}}}, {"quantity": "the rise of the vertical absorption edge with electrons, at the undoped lattice, in eV", "methods_and_checks": ["Plane-wave PAW calculations in VASP 6.6.1 (our patched build) of ordered supercells with the undoped lattice, on r²SCAN's structures (with rVV10 in a layered host), with no spin–orbit coupling. Our own script unfolds their bands onto the host's. None of these functionals has the carriers' dynamical screening, which narrows a real doped crystal's gap, and only the hybrid has part of their exchange. The rise of the absorption edge, or of the Fermi level over the valence edge, missed our check: for 10 donors in oxides and GaN, HSE06's was always above the measured one, by a median of 0.24 eV, or 82%, and the meta-GGAs' by 0.23 to 0.29 eV. It had the right order in 39 of the 41 pairs of one lab's samples that differ by over 0.05 eV."], "members": [{"member": "1.56% of the In sites (4.8×10²⁰ cm⁻³)", "note": "It takes the site In 8b, beside 6 O. Another site or form lies close, and the other methods might prefer it.", "r²SCAN": 0.799, "TASK": 0.691, "LAK": 0.766}, {"member": "3.12% of the In sites (9.5×10²⁰ cm⁻³)", "note": "It takes the site In 8b, beside 6 O. Another site or form lies close, and the other methods might prefer it.", "HSE06": 1.045, "r²SCAN": 1.118, "TASK": 0.983, "LAK": 1.083}, {"member": "6.25% of the In sites (1.9×10²¹ cm⁻³)", "note": "It takes the site In 8b, beside 6 O. Another site or form lies close, and the other methods might prefer it.", "HSE06": 1.489, "r²SCAN": 1.579, "TASK": 1.419, "LAK": 1.547}], "agreement": {"margin": 0.03, "all methods": {"on_each_member's_sign": {"agree": 3, "disagree": 0}, "on_each_pair's_order": {"agree": 3, "disagree": 0}}, "TASK against r²SCAN": {"on_each_member's_sign": {"agree": 3, "disagree": 0}, "on_each_pair's_order": {"agree": 3, "disagree": 0}, "mean_difference": -0.134, "mean_absolute_difference_as_percent_of_the_mean_size": 11.5, "mean_absolute_difference_in_changes_between_members_as_percent_of_their_mean_size": 6.7}, "LAK against r²SCAN": {"on_each_member's_sign": {"agree": 3, "disagree": 0}, "on_each_pair's_order": {"agree": 3, "disagree": 0}, "mean_difference": -0.0333, "mean_absolute_difference_as_percent_of_the_mean_size": 2.9, "mean_absolute_difference_in_changes_between_members_as_percent_of_their_mean_size": 0.4}, "HSE06 against r²SCAN": {"on_each_member's_sign": {"agree": 2, "disagree": 0}, "on_each_pair's_order": {"agree": 1, "disagree": 0}, "mean_difference": -0.0815, "mean_absolute_difference_as_percent_of_the_mean_size": 6.0, "mean_absolute_difference_in_changes_between_members_as_percent_of_their_mean_size": 3.7}}}, {"quantity": "the lattice's mean linear strain over the dopants' density, in Å³", "methods_and_checks": ["r²SCAN in VASP 6.6.1 (our patched build): the stress of an ordered supercell, relaxed at the undoped lattice, over the host's stiffness. Against measured lattices, for 17 dopants in Si, Ge, diamond, GaAs, GaSb and two oxides, the median error in the strain over the dopants' density was 0.25 Å³, or 9%, with every sign right, which passed our check. In those oxides, Nb's in SrTiO₃ was 1% too large, and Sn's in In₂O₃ 37% too small. It has no layered host."], "members": [{"member": "1.56% of the In sites (4.8×10²⁰ cm⁻³)", "note": "It takes the site In 8b, beside 6 O. Another site or form lies close, and the other methods might prefer it.", "r²SCAN": -1.78}, {"member": "3.12% of the In sites (9.5×10²⁰ cm⁻³)", "note": "It takes the site In 8b, beside 6 O. Another site or form lies close, and the other methods might prefer it.", "r²SCAN": -1.82}, {"member": "6.25% of the In sites (1.9×10²¹ cm⁻³)", "note": "It takes the site In 8b, beside 6 O. Another site or form lies close, and the other methods might prefer it.", "r²SCAN": -1.85}]}]}